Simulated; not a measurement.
{"step": "Sc(CH3NC(CH3)NCH2)* → Sc* + CH3NC(CH3)NCH2*", "face": "Al₃Sc(111)", "about": "Part of a network of reactions for the thermal atomic layer deposition of Al3Sc on itself. The slab was cut from the crystal at rev-vdW-DF2's lattice (a = 4.094 Å), and is 7.3 Å thick, with its lowest 50% of atoms held and Al and Sc outermost. In rev-vdW-DF2 it had the lowest surface energy of 9 endings of 5 low-index faces that aren't polar, each in its smallest cell, at chemical potentials midway between those of the film's equilibria with its two neighbouring solids. In rev-vdW-DF2's tests of this slab with Cl, CO and an adatom, a finer k-mesh than the energies' moved an energy of adsorption by up to 0.03 eV (2.3%), a wider cell (where the site was the same) by 0.04 eV (2.8%), and more held layers by 0.11 eV (7.6%), where the percentages are of those energies' mean size.", "method": "Plane-wave PAW DFT in our DFT code. rev-vdW-DF2 made the structures and vibrations, from starts that learned potentials proposed, and r²SCAN+rVV10, optB88-vdW and RPBE are single points on those structures. optB88-vdW is close kin to rev-vdW-DF2, so their agreement shows little, and RPBE has no dispersion, so it binds large fragments too weakly. A star marks what is adsorbed. Each fragment is alone in its cell on a clean face, where a film that grows is crowded and rough. Energies are electronic, with no zero-point energy unless they say so. The slab is Al48Sc16, with its lowest 32 atoms held, in a cell of 1.16 nm² by 25 Å, with a dipole correction. Its k-mesh is 2×2 shifted for structures and 3×3 shifted for energies, which are extrapolated from a Gaussian smearing of 0.2 eV. Each energy had a search for lower electronic states. rev-vdW-DF2's also tested for a magnet, and the other methods have spin only where it found one. Wavenumbers are with the slab held still, so by the reduced mass the stretch of a bond to one of its atoms is too low, by up to about half where that atom is much the lighter. Reactants and products are each at their lowest found, and apart, from runs that aren't among those timed here. Atoms count as bonded within 1.22 times the sum of their covalent radii plus 0.1 Å, and hollows of different stacking aren't told apart.", "search": "The learned potential PET-MAD began 32 scans, and refined the lowest, which it also tried at 24 other places. Another learned potential climbed from 32 copies of the lowest tops. DFT tried 2 of the lowest paths, and a lower one may exist. Moves between sites and conformers are taken to be faster than the step. One calculator jumped between all these structures, which is the likely cause of any warning on its trajectory's energy.", "known_errors": ["Against 15 barriers of small molecules on Ru, Rh, Ir and NiAl, derived from measurements (three are those of functionals that match molecular beams, one of them RPBE), the mean absolute error was 0.41 eV (46% of the mean size) in rev-vdW-DF2, 0.50 (55%) in r²SCAN+rVV10, 0.35 (39%) in optB88-vdW and 0.16 (18%) in RPBE. On average rev-vdW-DF2 put the 7 from the gas 0.56 eV (77%) too low, the 5 splittings on the surface 0.29 eV (31%) too low and the 3 recombinations 0.28 eV (22%) too high. In rev-vdW-DF2, 29 differences between them of over 0.2 eV (0.87 on average) were 58% off, and 86% had the right sign. So rev-vdW-DF2 missed our pass mark (0.2 eV and 25%, with differences under 50% off and 85% right in sign). RPBE met it. Trends between faces are barely tested. No measured case had a halogen, a precursor or a large ligand, or was on Mo or a silicide.", "In all 26 whole reactions that were checked against tabulated enthalpies (of metal halides, carbonyls and RuO₄), all four methods put the way from the gaseous precursor to the film too far uphill, by a mean 1.6 to 1.9 eV a molecule (47% to 57% of the mean size). Their spread doesn't show this error, and how it's shared among the steps is unknown.", "A random 162 steps were searched again on PET-MAD alone, about three times as hard and from another seed. In rev-vdW-DF2 its top was over 0.1 eV lower (about 14% of a typical barrier) in 24, and that much higher in 11. Only 10 of the lower ones were converged saddles that lead to the products, and those were at most 0.5 eV lower.", "As a test of the program alone, VASP made r²SCAN+rVV10 single points on the same structures for 1099 steps of smaller fragments without spin. Its barriers differed from our DFT code's by a mean 0.004 eV (0.6% of their mean size), and by at most 0.03."], "outcome": "In DFT a rough band between a minimum of the reactants and one of the products showed no saddle above both, so the top is the highest minimum on it.", "top_above_the_reactants_eV": {"rev-vdW-DF2": 1.09, "r²SCAN+rVV10": 1.22, "optB88-vdW": 1.09, "RPBE": 1.3, "range": "0.21 eV, 18% of their mean size (0.13 eV without RPBE)"}, "reaction_energy_eV": {"rev-vdW-DF2": 0.83, "r²SCAN+rVV10": 0.89, "optB88-vdW": 0.84, "RPBE": 1.03, "range": "0.20 eV, 22% of their mean size (0.06 eV without RPBE)", "signs": "agree"}, "rates": {"about": "By transition-state theory, at kT/h over the highest in free energy of the top and the two sides, with no tunnelling, diffusion or count of equivalent paths. Where two fragments meet, a constant is per site, and is to be multiplied by both coverages. The adsorbate's atoms vibrate harmonically on a rigid slab, with imaginary modes and those under 50 cm⁻¹ raised to that, which understates the entropy of what is loosely bound.", "°C": [200, 300, 400], "forward": {"rev-vdW-DF2_zero_point_change_to_the_top_eV": 0.0, "rev-vdW-DF2_prefactor_over_the_top_at_300_°C_per_s": "3.1e+12", "log10_rate_constant_per_s": {"rev-vdW-DF2": [0.9, 3.0, 4.4], "r²SCAN+rVV10": [-0.5, 1.8, 3.5], "optB88-vdW": [0.9, 2.9, 4.4], "RPBE": [-1.4, 1.1, 2.8], "range": [2.3, 1.9, 1.6], "range_without_RPBE": [1.4, 1.2, 0.9]}}, "backward": {"rev-vdW-DF2_zero_point_change_to_the_top_eV": -0.01, "rev-vdW-DF2_prefactor_over_the_top_at_300_°C_per_s": "6.0e+12", "log10_rate_constant_per_s": {"rev-vdW-DF2": [10.0, 10.6, 11.0], "r²SCAN+rVV10": [9.3, 10.0, 10.4], "optB88-vdW": [10.2, 10.7, 11.1], "RPBE": [9.9, 10.5, 10.9], "range": [0.9, 0.7, 0.7], "range_without_RPBE": [0.9, 0.7, 0.7]}}}, "in_rev-vdW-DF2": {"apart": {"Sc(CH3NC(CH3)NCH2)*": "Sc to 3 Al and 1 Sc; C to 1 Al and 1 Sc; N to 1 Sc", "Sc*": "Sc to 3 Al", "CH3NC(CH3)NCH2*": "C to 1 Al and 1 Sc; N to 1 Al and 1 Sc; N to 1 Al"}, "along_the_path": {"before": {"eV_against_the_top_on_the_structures_mesh": -0.35, "parting_Sc1–N11_Å": 2.21, "bonded": "Sc to 3 Al and 1 Sc; C to 1 Al and 1 Sc; N to 1 Al; N to 1 Sc"}, "top": {"eV_against_the_top_on_the_structures_mesh": 0.0, "parting_Sc1–N11_Å": 3.84, "bonded": "Sc to 3 Al; C to 1 Al and 1 Sc; H to 1 Sc; N to 1 Al; N to 1 Sc"}, "after": {"eV_against_the_top_on_the_structures_mesh": 0.0, "parting_Sc1–N11_Å": 3.84, "bonded": "Sc to 3 Al; C to 1 Al and 1 Sc; H to 1 Sc; N to 1 Al; N to 1 Sc"}}, "at_the_top": {"bonds_to_the_slab_Å": {"Sc1–Al(s)": [2.72, 2.73, 2.74], "C2–Al(s)": [2.18], "C2–Sc(s)": [2.58], "H3–Sc(s)": [2.25], "N5–Al(s)": [1.92], "N11–Sc(s)": [2.23]}, "own_bonds_Å": {"C2–N5": 1.45, "N5–C6": 1.34, "C6–C7": 1.5, "C6–N11": 1.34, "N11–C12": 1.46}, "bader_charge_e": -0.76, "bader_charges_e": {"Sc1": 0.83, "C2": -0.3, "N5": -1.41, "C6": 1.01, "C7": 0.01, "N11": -1.22, "C12": 0.31}, "work_function_eV": {"clean": 4.43, "with_it": 3.07}, "d_band_centre_of_the_bonded_atoms_when_clean_eV": 1.95, "largest_move_of_a_slab_atom_Å": 0.27, "wavenumbers_cm-1": "57 91 110 115 121 133 158 172 210 221 244 282 313 357 447 525 538 582 634 820 945 1003 1016 1070 1093 1109 1133 1155 1343 1372 1382 1407 1412 1428 1448 1452 1474 2668 2854 2920 2920 2940 2941 3002 3040", "structure_Å": "Sc1 0.00 0.00 1.89; C2 -6.07 1.48 1.68; H3 -5.79 2.54 1.95; H4 -6.80 1.18 2.45; N5 -4.89 0.64 1.62; C6 -4.55 -0.30 2.50; C7 -5.22 -0.37 3.84; H8 -5.64 0.61 4.13; H9 -6.05 -1.10 3.80; H10 -4.53 -0.70 4.63; N11 -3.64 -1.21 2.12; C12 -3.23 -2.23 3.08; H13 -4.07 -2.87 3.41; H14 -2.74 -1.80 3.98; H15 -2.50 -2.90 2.60; Al(s) -0.05 -1.91 -0.08; Al(s) -1.56 0.87 -0.19; Al(s) 1.59 0.91 -0.12; Sc(s) -5.87 3.26 -0.18; Al(s) -7.26 0.79 -0.02; Al(s) -4.26 0.84 -0.19; Sc(s) -2.92 -1.72 0.08"}}, "notes": ["Another path has a saddle in rev-vdW-DF2, at +0.31 eV from this top."], "run_times": ["a search for a fragment's poses with the learned potential PET-MAD (79 atoms): 845 s on 16 vCPUs (AMD EPYC).", "a search for a step's saddles with the learned potential PET-MAD (79 atoms): 1,351 s on 16 vCPUs (AMD EPYC).", "rev-vdW-DF2 search for a saddle and its ends in our DFT code, with the learned potential PET-MAD choosing the steps (79 atoms): 1,085 s on 16 vCPUs (AMD EPYC).", "rev-vdW-DF2 relaxation of a slab in our DFT code (64 atoms): 17 s on 16 vCPUs (AMD EPYC).", "rev-vdW-DF2 single point on a slab in our DFT code, with a search for lower electronic states, 3 runs (64 to 79 atoms): 14 to 276 s each on 16 vCPUs (AMD EPYC).", "r²SCAN+rVV10 single point on a slab in our DFT code, with a search for lower electronic states, 2 runs (64 to 79 atoms): 59 to 140 s each on 16 vCPUs (AMD EPYC).", "optB88-vdW single point on a slab in our DFT code, with a search for lower electronic states, 2 runs (64 to 79 atoms): 23 to 38 s each on 16 vCPUs (AMD EPYC).", "RPBE single point on a slab in our DFT code, with a search for lower electronic states, 2 runs (64 to 79 atoms): 12 to 35 s each on 16 vCPUs (AMD EPYC).", "searches for saddles and their ends with a learned potential, and not DFT (79 atoms): 30 s on one shared H100.", "rev-vdW-DF2 force constants of an adsorbate by finite differences in our DFT code, 3 runs (79 atoms): 353 to 441 s each on 16 vCPUs (AMD EPYC)."]}